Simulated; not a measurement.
{"formula": "GaRhSe3", "space_group": "P2_1/m", "property": "orbital make-up of the electronic states", "method": {"name": "r²SCAN+rVV10, with Löwdin's projections of the states", "program": "our DFT code", "known_error": "In our tests on 61 crystals, our DFT code and VASP agreed within 0.05 eV on a centre and 1 point on a share nine times in ten, but another choice of orbitals often changes a share by 10 to 60% of itself, and typically moves a centre by 0.1 eV, or by 0.3 for an early metal's d and 0.7 for a metal's p."}, "notes": ["Our DFT code projects the states on free atoms' orbitals, made orthogonal by Löwdin's method, and our own script averages over energy, so counts and shares are approximate.", "A shell's centre is the mean energy of the middle 80% of its filled states, over all its element's atoms, and its marks are the means around their 10% and 90% points. Its count includes its share of the bonds, so a formally empty shell has one too.", "Energies are from the valence-band top, and states are counted down to −12 eV, or −17 for Ga 4s, Ga 4p and Se 4p. A shell may have gaps between its marks, so its centre is a mean and needn't be a level. Weight in a distant band can pull a mark far out, and the centre too.", "The shares of the highest filled and the lowest empty state are means over any states that are degenerate with them. Those within 0.3 eV can differ, since a flatter band nearby can outweigh that state.", "The rest of the states lies in shells that aren't named, such as most elements' outer s, or in no orbital, as between the atoms. Most metals' empty p shells aren't projected on, so their neighbours' counts and shares take in part of that weight.", "These states are calculated without spin–orbit coupling, which would split Se 4p."], "caution": "The crystal's structure or ground state is in some doubt; see the notes after the results.", "values": {"filled_shells": {"Ga 4s": {"electrons_per_atom": 1.1, "centre_eV": -6.93, "lower_mark_eV": -13.7, "upper_mark_eV": -2.5}, "Ga 4p": {"electrons_per_atom": 1.7, "centre_eV": null, "lower_mark_eV": null, "upper_mark_eV": -1.3}, "Rh 4d": {"electrons_per_atom": 8.0, "centre_eV": -2.31, "lower_mark_eV": -4.5, "upper_mark_eV": -0.6}, "Se 4p": {"electrons_per_atom": 4.3, "centre_eV": -3.01, "lower_mark_eV": -5.7, "upper_mark_eV": -0.6}}, "shares_within_0.3_eV_of_the_valence_band_top_percent": {"Se 4p": 67, "Rh 4d": 29, "Ga 4p": 1, "the rest": 2}, "shares_within_0.3_eV_of_the_conduction_band_bottom_percent": {"Rh 4d": 38, "Se 4p": 33, "Ga 4p": 11, "Ga 4s": 6, "the rest": 12}, "shares_of_the_highest_filled_state_percent": {"Se 4p": 76, "Rh 4d": 22, "Ga 4p": 1, "the rest": 2}, "shares_of_the_lowest_empty_state_percent": {"Rh 4d": 47, "Se 4p": 20, "Ga 4p": 15, "Ga 4s": 2, "the rest": 17}}, "structure": {"cell": {"a": 6.33, "b": 3.747, "c": 9.655, "beta": 97.51}, "sites": [["Ga", "2e", 0.0243, 0.25, 0.2504], ["Rh", "2e", 0.4522, 0.25, 0.8309], ["Se", "2e", 0.1442, 0.25, 0.647], ["Se", "2e", 0.398, 0.25, 0.2977], ["Se", "2e", 0.7198, 0.25, 0.052]], "relaxed_in": "r²SCAN+rVV10", "starting_structure": "a calculated one from the Alexandria database"}, "ground_state": {"method": "r²SCAN+rVV10", "program": "our DFT code", "energy_above_hull_meV_per_atom": 68, "magnetic_order": "none"}, "notes_on_the_results": {"notes": ["Part of Ga 4p lies far down, among the s bands, which pull its lower mark down to −13.5 eV, and can pull its centre too, which comes out at −6.11 eV, so neither is given as a value.", "The remaining notes are on the crystal's structure and ground state.", "Another structure of this formula, one from Alexandria in space group Pnma, lies 58 meV per atom below the crystal.", "At its size, the gap in r²SCAN+rVV10 is typically 20 to 40% too narrow, by our tests, and can be under half the real one."]}, "run_times": {"this_property": ["Our DFT code, r²SCAN+rVV10 single point with density of states (10 atoms, 120 k-points, 810-point k-mesh for the density of states): 29 s on 16 vCPUs (AMD EPYC)."]}}